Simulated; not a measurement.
{"formula": "PrNi4Cd", "space_group": "F-43m", "property": "electron–phonon coupling and superconductivity", "method": {"name": "An attempt at harmonic phonons and their coupling to the electrons by linear response in r²SCAN, without spin–orbit coupling, and then at the isotropic Eliashberg equations, with an assumed μ* of 0.13, the conventional value (arXiv:cond-mat/9604124), which we take at the phonons' root mean square energy", "program": "our DFT code", "known_error": "In our tests on 39 superconductors it gave 0.3 to 5.5 times the measured transition temperature, and typically 1.3 times, on 20 its λ was typically 1.5 times the value inferred from experiment, and a few metals that hardly superconduct, or don't, got transitions of up to 12 K, but no crystal in those tests has 4f moments."}, "notes": ["The 4f moments of Pr, which would break the pairs and could remove any transition, are left out.", "The remaining notes are on the crystal's structure and ground state.", "Pr is calculated as trivalent, with its 4f electrons held in the core, so their moment and levels are left out. Its PAW file is pslibrary's, regenerated with an added f projector that was set by agreement with VASP."], "caution": "Some of these results are doubtful; see the notes after them.", "values": {"electron_phonon_coupling_lambda": null, "superconducting_temperature_without_4f_moments_K": null}, "structure": {"cell": {"a": 7.092}, "sites": [["Pr", "4a", 0, 0, 0], ["Ni", "16e", 0.6232, 0.6232, 0.6232], ["Cd", "4c", 0.25, 0.25, 0.25]], "relaxed_in": "r²SCAN", "starting_structure": "a calculated one from the Materials Project"}, "ground_state": {"method": "r²SCAN", "program": "our DFT code", "energy_above_hull_meV_per_atom": 12, "magnetic_order_without_4f_moments": "ferromagnetic"}, "notes_on_the_results": {"notes": ["No value is given. The ground state has moments, which a run in PBEsol didn't keep, and this calculation is of the crystal without them.", "The run's numbers follow all the same. They may be far off.", "Our DFT code relaxed the crystal again in r²SCAN, where its volume is 0.2% smaller. Linear response gave its harmonic phonons and their coupling to the electrons, on a mesh that stands for a supercell 12 Å wide. The electrons' smearing of 0.4 eV, with which the phonons were calculated, can hide a weak charge-density wave. For the sums over the Fermi surface, the phonons and their coupling were interpolated onto a much denser mesh.", "Coupling: λ = 0.14, with 0.67 states per eV per atom at r²SCAN's Fermi level. The phonons that couple have a logarithmic mean of 16.9 meV and a root mean square of 18.7 meV, so λ⟨ω²⟩ = 49 meV². That product goes inversely as the mass of the atoms that move, so it weighs light atoms most, and compares the strength of scattering only between crystals of like masses. The highest phonon is 32.2 meV.", "Phonons under 17.9 meV give half of λ. By wavevector, the 42% of the zone that couples most strongly gives half. The three lowest of the 18 branches give 15%. By the atoms that move, Pr gives 0.02, Ni gives 0.10 and Cd gives 0.02.", "Transition: the isotropic Eliashberg equations give none down to 0.1 K with an assumed repulsion of μ* = 0.13, or even 0.10.", "The coupling makes the electrons 1 + λ = 1.14 times as heavy, and with that their heat capacity over the temperature is γ = 10.78 mJ/(mol K²) per formula unit. The bands alone give a plasma energy of E = 3.5 eV and a Fermi speed of v = 0.32 × 10⁶ m/s, in the mean over directions. With no isotropic transition, no gap, penetration depth or coherence length is given.", "With an eighth of the points on the mesh for the Fermi surface, λ comes out 1% lower. The full mesh's density of states is within 3% of the converged one. The phonons' own mesh wasn't refined. At q = (0.5, 0.5, 0.5) in the reciprocal axes of the cell that is given, where a distortion would double the primitive cell, the phonons are merely interpolated, so an instability there could be missed.", "The remaining notes are on the crystal's structure and ground state.", "DFT often gives a metal weak moments, outside its 4f shells, that the real one lacks, so this one's may not be real. In the real crystal, ordered 4f spins can induce such weak moments, and set their order."]}, "run_times": {"this_property": ["Our DFT code, r²SCAN single point, 2 runs (6 atoms): 6 s (5×5×5 k-mesh) and 11 s (1,024 k-points) on 4 vCPUs (Intel Xeon).", "Our DFT code, r²SCAN relaxation (6 atoms, 432 k-points, 4 steps): 10 s on 4 vCPUs (Intel Xeon).", "Our DFT code, r²SCAN DFPT electron–phonon coupling with its ground state, Boltzmann resistivity and Eliashberg equations (6 atoms, 432 k-points, 16-point q-mesh, 8,192-point fine k- and q-mesh): 28 min on 16 vCPUs (Intel Xeon).", "Together these used 7.5 vCPU-hours."]}}